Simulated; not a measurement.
{"formula": "La5Ag4Sn", "space_group": "P4/mmm", "property": "magnetic ground state among collinear orders", "method": {"name": "r²SCAN", "program": "dft", "known_error": "On metals with no moment on V to Ni or in an f shell in our tests, it told rightly whether a magnet has a net moment or is an antiferromagnet in 4 of 7, gave moments to 7 of 18 that have no magnetic order, and made weak magnets' moments several times too large. Its competing phases and elements may have used any of our builds. Put on one zero, their energies agreed within 0.13 meV per atom in nine of ten, but about one magnetic run in fifty ended in another state."}, "notes": ["The moments are spins alone, and a site's is that within a sphere whose radius is about 0.4 of its atom's shortest bond.", "A label such as La3 counts that element's sites, in the structure's order.", "The values with spin–orbit coupling rest on a further run, with no atom moved and the spins started along c. All the others leave it out.", "The polarisation is averaged over about 0.1 eV."], "caution": "Some of these results are doubtful; see the notes after them.", "values": {"magnetic_order": "ferromagnetic", "kind_of_order_is_decided_in_this_method": false, "net_moment_μB_per_formula_unit": 0.67, "magnetisation_T": 0.028, "site_moments_μB": {"La3": 0.14}, "spin_polarisation_at_fermi_level_percent": 15, "with_spin_orbit": {"net_spin_moment_μB_per_formula_unit": 0.58}, "without_it_on_the_same_k_points": {"net_spin_moment_μB_per_formula_unit": 0.58}, "list_of_orders": [{"order": "parallel spins", "energy_meV_per_magnetic_atom": -5.4}, {"order": "no moments", "energy_meV_per_magnetic_atom": 0}]}, "structure": {"cell": {"a": 3.794, "c": 19.683}, "sites": [["La", "1a", 0, 0, 0], ["La", "2g", 0, 0, 0.1958], ["La", "2g", 0, 0, 0.3934], ["Ag", "2h", 0.5, 0.5, 0.0985], ["Ag", "2h", 0.5, 0.5, 0.2892], ["Sn", "1d", 0.5, 0.5, 0.5]], "relaxed_in": "r²SCAN", "starting_structure": "a calculated one from the Alexandria database"}, "ground_state": {"method": "r²SCAN", "program": "dft", "energy_above_hull_meV_per_atom": 57}, "notes_on_the_results": {"notes": ["By their coarse meshes of k-points, the list's energies can be several meV off.", "The magnetic order is undecided, since a rougher run with opposed spins, which are slight within the atomic spheres, ended near or below parallel spins and wasn't followed up. The values are for the lowest of the other states. DFT often gives a metal weak moments that the real one lacks, so this one's may not be real.", "No state is clearly lower than this one, of those found from eight collinear starts. The list's distances and energies, per magnetic atom, are from rougher runs with fewer k-points, on the structure relaxed from parallel spins. With the two compared states relaxed and with the full k-points, the best other state lies 8.0 meV per magnetic atom higher. One rougher run, whose opposed spins are slight within the atomic spheres, ended 0.2 meV per magnetic atom above parallel spins, and isn't counted among the other states. So parallel spins may lead by less or not at all. The atoms that count as magnetic here are 2/5 of the La."]}}